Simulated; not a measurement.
{"formula": "Ti5Nb5As6", "space_group": "Amm2", "property": "orbital make-up of the electronic states", "method": {"name": "r²SCAN, with Löwdin's projections of the states", "program": "our DFT code", "known_error": "In our tests on 61 crystals, our DFT code and VASP agreed within 0.05 eV on a centre and 1 point on a share nine times in ten, but another choice of orbitals often changes a share by 10 to 60% of itself, and typically moves a centre by 0.1 eV, or by 0.3 for an early metal's d and 0.7 for a metal's p."}, "notes": ["Our DFT code projects the states on free atoms' orbitals, made orthogonal by Löwdin's method, and our own script averages over energy, so counts and shares are approximate.", "A shell's centre is the mean energy of the middle 80% of its filled states, over all its element's atoms, and its marks are the means around their 10% and 90% points. Its count includes its share of the bonds, so a formally empty shell has one too.", "Energies are from the Fermi level, and states are counted down to −17 eV. A shell may have gaps between its marks, so its centre is a mean and needn't be a level. Weight in a distant band can pull a mark far out, and the centre too.", "Densities of states are of both spins, and are converged to about 5%, except beside narrow peaks and in dips. Those at the Fermi level are averaged over about 0.1 eV, so beside a steep edge they take in its tail.", "The rest of the states lies in shells that aren't named, such as most elements' outer s, or in no orbital, as between the atoms. Most metals' empty p shells aren't projected on, so their neighbours' counts and shares take in part of that weight."], "values": {"filled_shells": {"Ti 3d": {"electrons_per_atom": 3.1, "centre_eV": -2.06, "lower_mark_eV": -5.9, "upper_mark_eV": -0.4}, "Nb 4d": {"electrons_per_atom": 4.4, "centre_eV": -2.4, "lower_mark_eV": -6.5, "upper_mark_eV": -0.4}, "As 4s": {"electrons_per_atom": 1.5, "centre_eV": -12.43, "lower_mark_eV": -13.4, "upper_mark_eV": -9.5}, "As 4p": {"electrons_per_atom": 3.7, "centre_eV": -4.68, "lower_mark_eV": -6.5, "upper_mark_eV": -2.7}}, "states_at_the_fermi_level_per_eV_per_atom": 0.57, "mean_states_per_eV_per_atom_in_ranges_from_the_fermi_level": {"−1.5 to 0 eV": 0.69, "−0.3 to 0 eV": 0.64, "0 to 0.3 eV": 0.46, "0 to 1.5 eV": 0.76}, "shares_at_the_fermi_level_percent": {"Nb 4d": 50, "Ti 3d": 37, "As 4p": 6, "As 4s": 1, "the rest": 6}, "states_at_the_fermi_level_per_eV_per_atom_of_its_element": {"Ti 3d": 0.68, "Nb 4d": 0.91, "As 4s": 0.013, "As 4p": 0.088}}, "structure": {"cell": {"a": 5.18, "b": 13.062, "c": 7.619}, "sites": [["Ti", "2a", 0, 0, 0], ["Ti", "8f", 0.2467, 0.1674, 0.2337], ["Nb", "2b", 0.5, 0, 0.4991], ["Nb", "4d", 0, 0.133, 0.6003], ["Nb", "4e", 0.5, 0.1084, 0.8431], ["As", "2a", 0, 0, 0.3472], ["As", "2b", 0.5, 0, 0.1342], ["As", "4d", 0, 0.1882, 0.9256], ["As", "4e", 0.5, 0.2012, 0.5318]], "relaxed_in": "r²SCAN", "starting_structure": "a calculated one from the Alexandria database"}, "ground_state": {"method": "r²SCAN", "program": "our DFT code", "energy_above_hull_meV_per_atom": 58, "magnetic_order": "none"}, "notes_on_the_results": {"notes": ["Within 1.5 eV of the Fermi level the density of states, per eV and atom and averaged over about 0.1 eV, is highest (1.27) at +1.40 eV. Within 1.5 eV of the Fermi level it is lowest (0.40) at +0.15 eV."]}, "run_times": {"this_property": ["Our DFT code, r²SCAN single point with density of states (16 atoms, 252 k-points, 1,300-point k-mesh for the density of states): 70 s on 16 vCPUs (AMD EPYC)."]}}